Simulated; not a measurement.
{"formula": "GeS", "space_group": "Pnma", "property": "point defect", "of": {"defect": "Ge on S's site"}, "method": {"name": "HSE06 supercell at one k-point, with the atoms held where r²SCAN+rVV10 left them after a search in PBEsol, and corrected for its size", "program": "VASP 6.6.1, with our DFT code for the band gap and the permittivities, and pydefect 0.10.1 for the correction", "known_error": "This sort of defect wasn't checked systematically, but donors' levels deeper than 0.1 eV were 0.3 eV from measured ones on average, and anion vacancies' 0.5 eV."}, "notes": ["Charges from +2 to −2 were calculated, in a supercell of 48 atoms whose images lie 9.6 Å apart. There, at one mean-value k-point, away from Γ, VASP relaxed 16 defect structures with PBEsol, and then, with r²SCAN+rVV10, the best at each charge that the defect held. A relaxation stops, often at its first step in the second functional, once it is predicted to gain under 4 meV more in the first or 8 meV in the second, and that gain is counted. One that runs out of steps may have up to 50 meV left. The size correction (after Kumagai and Oba) uses a static permittivity of 16 to 20 by axis.", "Only the nearest neighbours are listed, so longer bonds may be left out.", "The remaining notes are on the crystal's structure and ground state.", "The gap in r²SCAN+rVV10 is typically 20 to 30% too narrow, by our tests."], "structure": {"cell": {"a": 10.573, "b": 3.605, "c": 4.424}, "sites": [["Ge", "4c", 0.1244, 0.25, 0.1302], ["S", "4c", 0.3476, 0.25, 0.9902]], "relaxed_in": "r²SCAN+rVV10", "starting_structure": "a measured one from the Crystallography Open Database"}, "values": {"host_band_gap_eV": 1.69, "stable_charges": [2, 0, -2], "further_charges_may_be_stable": true, "transition_levels": [{"charges": "+2/0", "above_valence_band_eV": 0.37, "below_conduction_band_eV": 1.32}, {"charges": "0/-2", "above_valence_band_eV": 0.77, "below_conduction_band_eV": 0.92}]}, "ground_state": {"method": "r²SCAN+rVV10", "program": "our DFT code", "energy_above_hull_meV_per_atom": 20, "magnetic_order": "none"}, "notes_on_the_results": {"notes": ["VASP then ran HSE06 on five of the defect's structures and on the perfect cell, with the atoms held. Those are the states that were stable in r²SCAN or might become so, and the hybrid hasn't tested any other charge. The valence-band top is the perfect cell's highest level, moved by r²SCAN's step from its k-point to the true top, and the gap of 1.7 eV is HSE06's by our DFT code.", "As the Fermi level rises through the gap, the defect's charge goes from +2 to 0, then −2. (+2/0) lies 0.37 eV above the valence-band top and 1.32 eV below the conduction-band bottom. It takes more than one electron at once, but there the charge +1 lies 0.07 eV higher, so near that a negative U isn't shown. (0/−2) lies 0.77 eV above the valence-band top and 0.92 eV below the conduction-band bottom. It takes more than one electron at once, but there the charge −1 lies 0.05 eV higher, so near that a negative U isn't shown.", "Counting from the valence-band top, the study from r²SCAN+rVV10's energies, in the same gap, has (+2/0) at 0.28 eV; (0/−2) at 0.71 eV.", "At a charge of −2, it has 4 Ge at 2.46 to 2.53 Å, where S had 3 Ge at 2.43 Å, and one Ge atom has moved 0.8 Å towards the defect's site. At a charge of 0, it has 3 Ge at 2.48 to 2.51 Å, where S had 3 Ge at 2.43 Å. At a charge of +2, it has 2 S at 2.40 to 2.44 Å and 2 Ge at 2.51 to 2.63 Å, where S had 3 Ge at 2.43 Å, and lies 0.9 Å off the site, and 2 Ge atoms have moved 0.9 to 1.1 Å off their sites."]}, "run_times": {"this_property": ["Our DFT code, r²SCAN single point, 2 runs (8 atoms): 4 s (60 k-points) and 7 s (240 k-points) on 4 vCPUs (AMD EPYC).", "Our DFT code, r²SCAN single point with band energies, 3 runs (8 atoms): from 4 s (60 k-points, bands at 14 k-points) to 10 s (60 k-points, bands at 100 k-points) on 4 vCPUs (AMD EPYC), summing to 21 s.", "Our DFT code, HSE06 single point with band energies (8 atoms, 96 k-points, bands at 3 k-points): 56 s on 16 vCPUs (AMD EPYC).", "Our DFT code, r²SCAN DFPT Γ-point phonons, permittivity and Born charges with their ground state (8 atoms, 120 k-points, 576-point k-mesh for the density and further k-points of its own for the field's response): 55 s on 16 vCPUs (AMD EPYC).", "pydefect, finite-size charge corrections, 19 runs: 2 to 3 s each on 4 vCPUs, summing to 39 s.", "Its runs, timed or not, include those on the perfect crystal, and the semilocal search for the defect's structures."]}}